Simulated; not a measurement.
{"formula": "Sr2MgPt3Sb4", "space_group": "P-4m2", "property": "plasma frequency and Fermi velocity", "method": {"name": "r²SCAN", "program": "The DFT code and BoltzTraP2 26.3.1", "known_error": "In our tests on 28 metals, its plasma frequencies missed the measured ones by 13% in the median and were mostly too high, most of all in the magnets Fe and FeSn, at 1.7 and 2.6 times the measured."}, "notes": ["BoltzTraP2 interpolated the bands from 1440 irreducible k-points. The sums over the Fermi surface are at 300 K, without spin–orbit coupling. The plasma frequency is Drude's, unscreened. All electrons are taken to have one mean free path λ, which isn't calculated. Correlations that make electrons heavier are left out."], "structure": {"cell": {"a": 4.637, "c": 11.201}, "sites": [["Sr", "2g", 0, 0.5, 0.2544], ["Mg", "1a", 0, 0, 0], ["Pt", "1b", 0.5, 0.5, 0], ["Pt", "2g", 0, 0.5, 0.6215], ["Sb", "1c", 0.5, 0.5, 0.5], ["Sb", "1d", 0, 0, 0.5], ["Sb", "2g", 0, 0.5, 0.8588]], "relaxed_in": "r²SCAN", "starting_structure": "a calculated one from the Alexandria database"}, "values": {"plasma_frequency_eV": 3.73, "rms_fermi_velocity_1e5_m_per_s": 6.93, "resistivity_times_mean_free_path_1e-16_ohm_m2": 25.3, "lowest_plasma_frequency_eV": 2.65, "highest_plasma_frequency_eV": 4.17, "resistivity_times_mean_free_path_along_best_axis_1e-16_ohm_m2": 20.6, "resistivity_times_mean_free_path_along_worst_axis_1e-16_ohm_m2": 46.6}, "ground_state": {"method": "r²SCAN", "program": "dft", "energy_above_hull_meV_per_atom": 73, "magnetic_order": "none"}, "notes_on_the_results": {"notes": ["The plasma frequency is 4.17 eV in the ab plane and 2.65 along c, with a root mean square of 3.73. On their own k-mesh, these sums have 0.27 states per eV and atom at the Fermi level.", "The resistivity times λ is 20.6 × 10⁻¹⁶ Ω m² in the ab plane and 46.6 along c, with a harmonic mean of 25.3."]}, "run_times": {"this_property": ["r²SCAN single point with band energies (10 atoms, 196 k-points, bands at 40 k-points): 32 s on 4 vCPUs (AMD EPYC).", "r²SCAN single point with band energies, 8 runs (10 atoms, 196 k-points): from 12 s (bands at 92 k-points) to 60 s (bands at 1,440 k-points) on 16 vCPUs (AMD EPYC), summing to 4.5 min.", "BoltzTraP2, band interpolation and Boltzmann transport, 5 runs (10 atoms, 5 bands): from 4 s (40 irreducible k-points) to 15 s (1,440 irreducible k-points) on 4 vCPUs (Intel Xeon), summing to 34 s.", "Together these used 77 vCPU-minutes."]}}